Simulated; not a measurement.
{"formula": "CsIrCl6", "space_group": "R-3m", "property": "magnetocrystalline anisotropy and orbital moments", "method": {"name": "r²SCAN with spin–orbit coupling, by second variation with a local stand-in for r²SCAN's exchange–correlation kernel in the spins' response", "program": "dft", "known_error": "On 20 ferromagnetic metals in our tests, given their measured structures and orders, it had the measured easy direction for 15 and the anisotropy constant within a factor of two for 10, but another order can reverse its sign."}, "notes": ["These values belong to the calculated collinear order, which may well not be the real one, and another order would have others.", "The finest k-mesh has 1,568 points, with 131 empty bands and a smearing of 0.1 eV.", "The remaining notes are on the crystal's structure and ground state.", "Without a U, r²SCAN+rVV10 can turn an insulating oxide or halide with moments into a metal.", "The magnetic orders were compared without spin–orbit coupling, which is strong on Ir, and can change which is lowest.", "r²SCAN+rVV10 can give a metal moments that are too large, or that the real one lacks, and can choose the wrong order."], "caution": "The crystal's structure or ground state is in some doubt; see the notes after the results.", "values": {"anisotropy_constant_MJ_per_m3": null}, "structure": {"cell": {"a": 6.66, "c": 17.992}, "sites": [["Cs", "3a", 0, 0, 0], ["Ir", "3b", 0, 0, 0.5], ["Cl", "18h", 0.1632, 0.8368, 0.4267]], "relaxed_in": "r²SCAN+rVV10", "starting_structure": "a calculated one from the Open Quantum Materials Database"}, "ground_state": {"method": "r²SCAN+rVV10", "program": "dft", "energy_above_hull_meV_per_atom": 41, "magnetic_order": "ferromagnetic"}, "notes_on_the_results": {"notes": ["None of the figures below is given as a value, since it is an oxide or a halide that comes out as a metal, which is often false and then spoils the anisotropy.", "Spin–orbit coupling is added to the collinear state by second variation. In r²SCAN the spin moments within atomic spheres are Ir 0.90, Cl 0.11 μB. The net spin moment gives μ₀M = 0.10 T.", "The easy axis comes out as c. Spins at right angles to it, along a, cost 27.19 meV per magnetic atom more, so K = 18.91 MJ/m³, to within about 1.56 from the k-points and their smearing.", "Orbital moments within atomic spheres, in second variation, with the spins along c and then along a, and positive where parallel to the atom's spin: Ir 0.313 and 0.258; Cl 0.028 and 0.023 μB.", "The remaining notes are on the crystal's structure and ground state.", "The Ir ions lie on a symmetry axis and, by a rough count from the net moment, may have their d level partly filled. Uniform strains that split it led to no clearly lower state, but no run started from a Jahn–Teller distortion that alternates from ion to ion. So r²SCAN+rVV10 could have missed a gap that needs such a distortion, or an order of the orbitals or charges.", "Spin–orbit coupling takes the ground state's density of states at the Fermi level from 0.51 to 0.36 per eV per atom.", "By the formula's charges, its Ir has four 5d electrons, and in an octahedron spin–orbit coupling usually leaves such an ion with no moment (J = 0). So the real crystal may well have no moments on Ir, and no order of them. In our tests K₂OsBr₆ and Ba₂YIrO₆ kept their moments even with the coupling, though both are really non-magnetic (Warzanowski et al., doi:10.1103/PhysRevB.108.125120, 2023; and Hammerath et al., arXiv:1707.06027, 2017)."]}, "run_times": {"this_property": ["r²SCAN single point with force-theorem magnetic anisotropy (8 atoms, 196 k-points, spin-polarised): 2.3 min on 4 vCPUs (Intel Xeon).", "r²SCAN single point with force-theorem magnetic anisotropy (8 atoms, 196 k-points, 1,568-point k-mesh for the non-self-consistent bands, spin-polarised): 2.0 min on 16 vCPUs (Intel Xeon).", "pymatgen, Ewald sums of magnetic dipoles: 1 s on 4 vCPUs (AMD EPYC).", "Together these used 41 vCPU-minutes."]}}